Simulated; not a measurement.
{"formula": "Gd2Ti4O11", "space_group": "C2/c", "property": "lattice thermal conductivity", "of": {"temperature_K": 600}, "method": {"name": "the phonons' Boltzmann equation with three-phonon, four-phonon and isotope scattering but none by spins, and wave-like tunnelling between branches, on forces from r²SCAN", "program": "The DFT code, phono3py 4.13 and FourPhonon 1.3, with our own scripts for the force constants", "known_error": "In our test of r²SCAN near 300 K on 7 crystals with such strongly damped phonons, it was typically a factor of 1.4 from the measured value, and mostly too low. None of those was a metal or a magnet, or held hydrogen."}, "notes": ["The crystal is taken as perfectly ordered, and any mixing of its elements on one kind of site, as in a solid solution, would usually lower the conductivity, and greatly if their masses differ widely.", "The conductivity is a mean over directions, for the perfect lattice as it is at 0 K, whether or not that survives to this temperature.", "The force constants were fitted to the forces in 70 randomly displaced supercells, with Born charges found by perturbation theory with PBEsol, on the crystal as relaxed in that.", "The forces are those of the antiferromagnetic state that was calculated, at 0 K. Heat that the spins carry is left out, and so is their scattering of phonons. That scattering would lower the lattice's part, above all where the spins are disordered. In our test at 300 K, MnF₂, MnO and MnTe, and NiO and Fe₂O₃ with a U, came out at 0.7 to 1.4 times their measured conductivities, but Cr₂O₃ at 3.4 times.", "The strongest bonds set the cubic forces' share, which says little of a loosely held atom.", "The carriers' medians are weighted by the heat that each mode carries, and that of the free path needn't be the product of the other two. These medians follow whichever modes still carry the heat, so more scattering can raise them.", "Branches are counted from the lowest at each wavevector.", "The phonons' mesh has 162 wavevectors, and a listed mode's share of the heat is that of all its equivalent wavevectors together. The modes nearest Γ also stand for the longer waves that the mesh misses, so their shares, and those of the lowest frequencies, depend on the mesh. The four-phonon rates are sampled at random, so the lifetime and share of a mode that is scattered mostly that way can be far off.", "Tunnelling between branches is in the conductivity, and is left out of the shares of the heat and of the medians.", "The grains' walls are taken to scatter every phonon. The values by axis within one grain have the bulk crystal's tunnelling.", "An element's sites are numbered in the order in which the structure lists them.", "The heat capacity and the diffusivity too are the vibrations' alone.", "Wavevectors q are in the reciprocal axes of the conventional cell.", "The remaining notes are on the crystal's structure and ground state.", "In a wide-gap oxide of Ti, V, Nb, Ta, Mo or W, the gap in r²SCAN is typically 0 to 15% below the measured edge of absorption, by our tests.", "r²SCAN can choose the wrong magnetic order, or give one to a crystal that really has none."], "caution": "Some of these results are doubtful; see the notes after them.", "structure": {"cell": {"a": 13.386, "b": 5.061, "c": 12.589, "beta": 108.85}, "sites": [["Gd", "8f", 0.1976, 0.0071, 0.0939], ["Ti", "8f", 0.0306, 0.4474, 0.9027], ["Ti", "8f", 0.1123, 0.0592, 0.3096], ["O", "4e", 0, 0.3472, 0.25], ["O", "8f", 0.0462, 0.1395, 0.6671], ["O", "8f", 0.0688, 0.347, 0.0564], ["O", "8f", 0.1401, 0.2748, 0.4416], ["O", "8f", 0.1607, 0.2325, 0.9025], ["O", "8f", 0.2212, 0.1764, 0.2757]], "relaxed_in": "r²SCAN", "starting_structure": "a guess, made by putting other elements into another crystal's structure, and relaxing or resizing it with learned potentials"}, "values": {"conductivity_W_per_m_K": 2.0, "conductivity_by_axis_W_per_m_K": {"a": 1.6, "b": 2.3, "c": 2.0}, "principal_conductivities_W_per_m_K": [1.6, 2.1, 2.3], "isotopically_pure_conductivity_W_per_m_K": 2.0, "conductivity_in_100_nm_grains_W_per_m_K": 1.8, "conductivity_by_axis_within_one_100_nm_grain_W_per_m_K": {"a": 1.4, "b": 2.1, "c": 1.9}, "frequency_below_which_heat_is_carried_in_100_nm_grains_cm-1": {"50%": 60, "90%": 319}, "percent_of_heat_by_the_lowest_three_branches_in_100_nm_grains": 63, "lattice_thermal_diffusivity_mm2_per_s": 0.62, "isochoric_heat_capacity_MJ_per_m3_K": 3.21, "heat_carriers": {"median_free_path_nm": 12, "median_speed_km_per_s": 3.0, "median_lifetime_ps": 4.0, "percent_of_heat_capacity_that_carries_half_the_heat": 0.34}, "frequency_below_which_heat_is_carried_cm-1": {"50%": 53, "90%": 282}, "percent_of_heat_by_frequency_cm-1": {"0 to 50": 38, "50 to 100": 38, "100 to 150": 5, "150 to 200": 4, "200 to 250": 4, "250 to 300": 3, "300 to 350": 2, "350 to 400": 1, "400 to 450": 1, "over 450": 5}, "percent_of_heat_by_branch": {"1": 23, "2": 28, "3": 18, "4": 3, "5": 2, "6": 0, "7 to 102": 26}, "modes_that_carry_the_most_heat": [{"branch": 3, "at": "q = (0, 1/9, 0)", "equivalent_wavevectors": 2, "frequency_cm-1": 53, "speed_km_per_s": 6.7, "lifetime_ps": 7.4, "percent_of_heat": 6.2}, {"branch": 2, "at": "q = (0, 0, 1/3)", "equivalent_wavevectors": 2, "frequency_cm-1": 35, "speed_km_per_s": 3.6, "lifetime_ps": 16, "percent_of_heat": 5.3}, {"branch": 3, "at": "q = (1/3, 0, 0)", "equivalent_wavevectors": 2, "frequency_cm-1": 53, "speed_km_per_s": 6.0, "lifetime_ps": 6.4, "percent_of_heat": 5.2}, {"branch": 2, "at": "q = (1/3, 1/9, 0)", "equivalent_wavevectors": 4, "frequency_cm-1": 41, "speed_km_per_s": 3.2, "lifetime_ps": 10, "percent_of_heat": 4.0}, {"branch": 1, "at": "q = (0, 1/9, 1/3)", "equivalent_wavevectors": 4, "frequency_cm-1": 41, "speed_km_per_s": 3.3, "lifetime_ps": 8.4, "percent_of_heat": 3.7}, {"branch": 2, "at": "q = (0, 1/9, 1/3)", "equivalent_wavevectors": 4, "frequency_cm-1": 44, "speed_km_per_s": 3.4, "lifetime_ps": 6.8, "percent_of_heat": 3.2}, {"branch": 2, "at": "q = (0, 1/9, 0)", "equivalent_wavevectors": 2, "frequency_cm-1": 28, "speed_km_per_s": 3.6, "lifetime_ps": 12, "percent_of_heat": 3.0}, {"branch": 1, "at": "q = (0, 0, 1/3)", "equivalent_wavevectors": 2, "frequency_cm-1": 34, "speed_km_per_s": 3.4, "lifetime_ps": 9.6, "percent_of_heat": 2.9}], "heat_capacity_weighted_anharmonic_linewidth_percent_of_frequency": 6.6, "cubic_forces_at_classical_thermal_displacements_percent_of_harmonic": 19, "four_phonon_percent_of_heat_carrying_phonons_scattering": 18, "tunnelling_percent_of_conductivity": 48}, "ground_state": {"method": "r²SCAN", "program": "dft", "energy_above_hull_meV_per_atom": 0, "magnetic_order": "antiferromagnetic", "kind_of_order_is_decided_in_this_method": false}, "notes_on_the_results": {"notes": ["The direction of the lowest principal value lies 1° from a.", "The conductivity would be 13% higher without four-phonon scattering, and unchanged in the relaxation-time approximation.", "Our own correction for the longest sound waves, which phono3py's mesh samples poorly, gives 11% of the conductivity.", "Tunnelling isn't calculated again for the mean values without four-phonon scattering, with one isotope of each element and in grains, but is held at 0.94 W/(m K).", "By the fitted force constants, the lowest optical mode at Γ is 76 cm⁻¹, moving the atoms mostly along b, with 69% of its kinetic energy on Gd, 16% on Ti and 15% on O; and the lowest mode of the waves that double the cell, at q = (0, 0, 1/2), is 49 cm⁻¹, moving the atoms mostly along b, with 51% of its kinetic energy on Gd, 27% on Ti (14% on Ti2 and 12% on Ti1) and 23% on O.", "At 600 K its phonons are strongly damped. Heat then also shifts their frequencies, which is left out, and can change the value by a third or more.", "A separate calculation of its harmonic spectrum, by frozen waves, found no imaginary mode at its own wavevectors.", "The remaining notes are on the crystal's structure and ground state.", "The magnetic order is undecided, since the lowest states are too close to rank with confidence."]}, "run_times": {"this_property": ["Drawing of randomly displaced supercells: 5 s on 4 vCPUs (AMD EPYC).", "r²SCAN single point, 74 runs (spin-polarised): from 24 s (102 atoms, 2 k-points) to 3.2 min (170 atoms, 6 k-points) on 16 vCPUs (AMD EPYC), summing to 80 min.", "PBEsol single point (34 atoms, 30 k-points, spin-polarised): 83 s on 4 vCPUs (AMD EPYC).", "PBEsol single point (34 atoms, 120 k-points, spin-polarised): 63 s on 16 vCPUs (AMD EPYC).", "PBEsol relaxation (34 atoms, 30 k-points, spin-polarised, 7 steps): 42 s on 16 vCPUs (AMD EPYC).", "PBEsol single point with band energies, 3 runs (34 atoms, 120 k-points, spin-polarised): from 80 s (bands at 15 k-points) to 1.9 min (bands at 62 k-points) on 16 vCPUs (AMD EPYC), summing to 4.7 min.", "PBEsol DFPT permittivity and Born charges with their ground state (34 atoms, 30 k-points, 48-point k-mesh for the field's response in a reduced basis, spin-polarised): 9.4 min on 16 vCPUs (AMD EPYC).", "phono3py and FourPhonon, phonon Boltzmann transport with three-phonon scattering and randomly sampled four-phonon processes, after a fit of force constants to given forces (34 atoms, 162 three-phonon q-points): 15 min on 16 vCPUs (AMD EPYC).", "Together these used 30 vCPU-hours."]}}